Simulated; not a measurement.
{"formula": "Ag2ZnSiO4", "space_group": "I-4", "property": "surface energy and band edges", "of": {"face": "(1 0 1)", "terminations": ["half a plane of Ag, with ZnO at 1.04 Å beneath it as cut", "half a plane of Ag, with O at 0.70 Å beneath it as cut"]}, "method": {"name": "r²SCAN on a slab", "program": "dft"}, "notes": ["The cut leaves half of one plane on each side, and a face that ends in a whole plane can have very different values.", "The cut breaks 12.4 Ag–O (2.36 to 2.41 Å) and 4.1 Zn–O (1.95 Å) bonds per nm², for the two new faces together.", "The slab's two sides differ, so its energy and stress are their means, and any pair of numbers is in the order of the terminations.", "The slab is bare and stoichiometric. A learned potential (PET-OMat) chose its cut.", "The remaining notes are on the crystal's structure and ground state.", "r²SCAN puts Cu's and Ag's filled d levels too high, so such a compound's gap is typically 0.8 to 1.5 eV too narrow, and can close."], "caution": "Some of these results are doubtful; see the notes after them.", "structure": {"cell": {"a": 4.996, "c": 8.272}, "sites": [["Ag", "2a", 0, 0, 0], ["Ag", "2c", 0, 0.5, 0.25], ["Zn", "2b", 0, 0, 0.5], ["Si", "2d", 0, 0.5, 0.75], ["O", "8g", 0.1519, 0.2773, 0.6376]], "relaxed_in": "r²SCAN", "starting_structure": "a calculated one from the Alexandria database", "slab": {"atoms": 80, "thickness_A": 21.4, "surface_cell": {"a": 5.0, "b": 9.66, "gamma": 90.0}}}, "values": {"mean_surface_energy_J_per_m2": null, "ionisation_energy_eV": null, "electron_affinity_eV": null}, "ground_state": {"method": "r²SCAN", "program": "dft", "energy_above_hull_meV_per_atom": 14, "magnetic_order": "none"}, "notes_on_the_results": {"notes": ["As cut, the slab has an electric field inside, from a polar cut or from charge that passes between its sides, and it wasn't relaxed. Another termination of this face needn't have one. Such a field tilts a slab's levels, and makes its energy depend on its thickness. So its figures are unreliable, and none is given as a value."], "on_the_method": {"known_error": "None applies, since it gives no value."}}, "run_times": {"this_property": ["The learned potential PET-OMat, first guess at the structure, which DFT may not use (8 atoms): 12 s on 4 vCPUs (Intel Xeon).", "The learned potential PET-OMat, screening and relaxations of candidate slabs, 5 runs (at most 128 atoms): from 84 s (1 face) to 8.8 min (14 faces) on 16 vCPUs, summing to 16 min.", "r²SCAN single point, 17 runs: from 13 s (16 atoms, 144 k-points) to 4.5 min (80 atoms, 66 k-points, cell with vacuum) on 16 vCPUs (AMD EPYC), summing to 21 min.", "r²SCAN single point, 7 runs: from 21 s (8 atoms, 288 k-points) to 36 s (40 atoms, 8 k-points, cell with vacuum) on 4 vCPUs (AMD EPYC), summing to 3.3 min.", "r²SCAN relaxation in a fixed cell, 4 runs (cell with vacuum): from 54 s (40 atoms, 15 k-points, 7 steps) to 78 s (80 atoms, 12 k-points, 7 steps) on 16 vCPUs (AMD EPYC), summing to 4.3 min.", "r²SCAN single point with band energies, 2 runs (cell with vacuum): 94 s (64 atoms, 24 k-points, bands at 22 k-points) and 97 s (80 atoms, 16 k-points, bands at 16 k-points) on 16 vCPUs (AMD EPYC).", "r²SCAN single point with band energies (8 atoms, 6×6×6 k-mesh, bands at 1 k-point): 9 s on 4 vCPUs (AMD EPYC).", "HSE06 single point with band energies (8 atoms, 6×6×6 k-mesh, bands at 1 k-point): 14 s on 16 vCPUs (AMD EPYC).", "HSE06 single point, 2 runs (cell with vacuum): 96 s (40 atoms, 8 k-points) and 2.0 min (48 atoms, 6 k-points) on 16 vCPUs (AMD EPYC).", "Together these used 13 vCPU-hours.", "These runs were for 6 cuts of its faces together."]}}